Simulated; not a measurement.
{"formula": "Ga2SiSe", "space_group": "I-42d", "property": "point defect", "of": {"defect": "interstitial H"}, "method": {"name": "r²SCAN supercell at one k-point, searched from several starting structures in PBEsol, corrected for its size, and set against HSE06's band edges", "program": "VASP 6.6.1, with our DFT code for the band edges and the permittivity, and pydefect 0.10.1 for the correction", "known_error": "Hydrogen's levels were 0.07 eV from measured ones on average in eight semiconductors; formation energies were 0.5 eV off for Schottky and Frenkel pairs, nearly all in halides, and a like calculation of neutral oxygen vacancies was 0.8 eV off."}, "notes": ["Charges from +1 to −1 were calculated, in a supercell of 48 atoms whose images lie 10.7 Å apart. There, at one mean-value k-point, away from Γ, VASP relaxed twelve defect structures with PBEsol, and then, with r²SCAN, the best at each charge that the defect held. A relaxation stops, often at its first step in the second functional, once it is predicted to gain under 4 meV more in the first or 8 meV in the second, and that gain is counted. One that runs out of steps may have up to 50 meV left. The size correction (after Kumagai and Oba) uses a static permittivity of 14.1 to 14.6 by axis.", "H₂ is taken as no richer than at 1000 K and 1 bar, and all else is at 0 K.", "Only its likeliest places were calculated, so a lower one may have been missed. Only the nearest neighbours are listed, so longer bonds may be left out.", "The remaining notes are on the crystal's structure and ground state.", "The gap in r²SCAN is typically 20 to 30% too narrow, by our tests."], "structure": {"cell": {"a": 5.679, "c": 11.481}, "sites": [["Ga", "8d", 0.2233, 0.25, 0.125], ["Si", "4a", 0, 0, 0], ["Se", "4b", 0, 0, 0.5]], "relaxed_in": "r²SCAN", "starting_structure": "a calculated one from the Alexandria database"}, "values": {"host_band_gap_eV": 1.75, "stable_charges": [1, -1], "transition_levels": [{"charges": "+1/-1", "above_valence_band_eV": 1.05, "below_conduction_band_eV": 0.71}], "formation_energy_with_fermi_level_at_valence_band_top_eV": {"+1": 0.75, "-1": 2.84}, "formation_energy_with_fermi_level_in_mid_gap_eV": 1.63, "growth_for_these_energies": {"favours_the_defect": "most", "chemical_potentials_from_elements_at_0_K_eV": {"H": -0.71}, "in_equilibrium_with": ["H₂ gas at 1000 K and 1 bar"]}}, "ground_state": {"method": "r²SCAN", "program": "our DFT code", "energy_above_hull_meV_per_atom": 37, "magnetic_order": "none"}, "notes_on_the_results": {"notes": ["Aligned by the mean electrostatic potential, HSE06's valence-band top lies 0.19 eV below r²SCAN's, and its conduction-band bottom 0.19 eV above r²SCAN's, whose gap is 1.38 eV with the supercell's settings. Unless it is said below, a deep level stays put while those edges move, so its depth changes by that edge's shift.", "The level (+1/−1) takes more than one electron at once (negative U), and there the charge 0 lies 0.69 eV higher by a hydrogen-like estimate.", "At a charge of +1, it has 1 Si at 1.55 Å and 1 Ga at 1.72 Å. At a charge of −1, it has 2 Ga at 1.73 to 1.83 Å."]}, "run_times": {"this_property": ["Our DFT code, r²SCAN single point (8 atoms, 75 k-points): 6 s on 4 vCPUs (AMD EPYC).", "Our DFT code, HSE06 single point with band energies (8 atoms, 75 k-points, bands at 2 k-points): 37 s on 16 vCPUs (AMD EPYC).", "Our DFT code, r²SCAN single point with band energies (8 atoms, 5×5×5 k-mesh, bands at 4 k-points): 9 s on 4 vCPUs (AMD EPYC).", "Our DFT code, r²SCAN DFPT Γ-point phonons, permittivity and Born charges with their ground state (8 atoms, 147 k-points, further k-points of its own for the field's response): 42 s on 16 vCPUs (AMD EPYC).", "pydefect, finite-size charge corrections, 12 runs: 1 to 2 s each on 4 vCPUs (AMD EPYC), summing to 23 s.", "Its runs, timed or not, include those on the perfect crystal, and any on an element, but not those behind its hull of competing phases."]}}